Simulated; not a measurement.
{"series": "Knocking S, kicked with any ligands of its own, off bare Mo(110), along the normal, after a modification (added S)", "what_changes": "the coverage, and with it the site", "about": "These values are gathered from the members' own records, and the series may have further members that aren't given here. A pair of members is compared in the methods that have both. The methods disagree on it if two put it in opposite orders, each by more than any stated margin, and it's otherwise too close to tell if one is within that margin. Signs are counted likewise. A percentage is null where the mean size is within the margin. Agreement between methods doesn't show that they're right.", "quantities": [{"quantity": "the least kick that takes it off, in eV", "methods_and_checks": ["Molecular dynamics in r²SCAN in VASP, on few k-points, with each threshold found to within 3%. Where surfaces are compared, each has one site, chosen for its few bonds to the host, and beside a foreign atom if any is. It needn't be the easiest site. A group's atoms all get the same velocity, and the threshold for a recoil of just one of them could be quite different. A sample was searched again in other functionals. Three thresholds in r²SCAN were checked against electron-beam damage. A threshold's largest part is the energy to free an atom, which was checked by 24 elements' cohesive energies, without zero-point or spin–orbit terms. In r²SCAN those are a mean of 0.36 eV (6%) off, and the differences between elements 0.51 eV (25%), of which 94% have the right sign. The three thresholds meet the marks that were set beforehand, but those differences miss theirs, of 20%, so a comparison between elemental solids is rough."], "members": [{"member": "1 in the cell, or 1.2 per nm²: S from atom 60, with 4 bonds to Mo", "r²SCAN": 6.58}, {"member": "3 in the cell, or 3.6 per nm²: S from atom 60, with 4 bonds to Mo", "r²SCAN": 6.87}, {"member": "4 in the cell, or 4.8 per nm²: S from atom 60, with 3 bonds to Mo", "r²SCAN": 6.13}, {"member": "6 in the cell, or 7.2 per nm²: S from atom 43, with 4 bonds to Mo", "r²SCAN": 6.18}, {"member": "9 in the cell, or 10.7 per nm²: S from atom 66, with 3 bonds to Mo", "r²SCAN": 5.41}, {"member": "12 in the cell, or 14.3 per nm²: S from atom 62, with 1 bond to Mo", "r²SCAN": 6.07}]}, {"quantity": "the frozen removal energy, in eV", "methods_and_checks": ["In VASP, on few k-points. The energy to take the kicked atoms far away with every atom frozen, theirs and the slab's, as single points on the r²SCAN structure. The slab and the free atoms are each neutral, and each the lowest that a few starting spins led to. The other methods start from r²SCAN's electronic states, and only rVV10 has long-range dispersion. Nothing relaxes, so it's more than a desorption energy. It can't be measured."], "members": [{"member": "1 in the cell, or 1.2 per nm²: S from atom 60, with 4 bonds to Mo", "r²SCAN": 6.33, "r²SCAN+rVV10": 6.52, "PBEsol": 6.77, "RPBE": 5.76}, {"member": "3 in the cell, or 3.6 per nm²: S from atom 60, with 4 bonds to Mo", "r²SCAN": 6.59, "r²SCAN+rVV10": 6.79, "PBEsol": 7.01, "RPBE": 5.99}, {"member": "4 in the cell, or 4.8 per nm²: S from atom 60, with 3 bonds to Mo", "r²SCAN": 5.85, "r²SCAN+rVV10": 6.07, "PBEsol": 6.39, "RPBE": 5.32}, {"member": "6 in the cell, or 7.2 per nm²: S from atom 43, with 4 bonds to Mo", "r²SCAN": 5.92, "r²SCAN+rVV10": 6.14, "PBEsol": 6.44, "RPBE": 5.33}, {"member": "9 in the cell, or 10.7 per nm²: S from atom 66, with 3 bonds to Mo", "r²SCAN": 5.22, "r²SCAN+rVV10": 5.47, "PBEsol": 5.96, "RPBE": 4.65}, {"member": "12 in the cell, or 14.3 per nm²: S from atom 62, with 1 bond to Mo", "r²SCAN": 4.64, "r²SCAN+rVV10": 4.78, "PBEsol": 5.24, "RPBE": 4.46}], "agreement": {"margin": 0.1, "all methods": {"on_each_member's_sign": {"agree": 6, "disagree": 0}, "on_each_pair's_order": {"agree": 14, "disagree": 0, "too_close_to_tell": 1}}, "r²SCAN+rVV10 against r²SCAN": {"on_each_member's_sign": {"agree": 6, "disagree": 0}, "on_each_pair's_order": {"agree": 14, "disagree": 0, "too_close_to_tell": 1}, "mean_difference": 0.203, "mean_absolute_difference_as_percent_of_the_mean_size": 3.5, "mean_absolute_difference_in_changes_between_members_as_percent_of_their_mean_size": 5.0}, "PBEsol against r²SCAN": {"on_each_member's_sign": {"agree": 6, "disagree": 0}, "on_each_pair's_order": {"agree": 14, "disagree": 0, "too_close_to_tell": 1}, "mean_difference": 0.543, "mean_absolute_difference_as_percent_of_the_mean_size": 9.4, "mean_absolute_difference_in_changes_between_members_as_percent_of_their_mean_size": 16.0}, "RPBE against r²SCAN": {"on_each_member's_sign": {"agree": 6, "disagree": 0}, "on_each_pair's_order": {"agree": 14, "disagree": 0, "too_close_to_tell": 1}, "mean_difference": -0.507, "mean_absolute_difference_as_percent_of_the_mean_size": 8.8, "mean_absolute_difference_in_changes_between_members_as_percent_of_their_mean_size": 17.3}}}]}